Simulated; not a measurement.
{"formula": "HfPd2", "space_group": "Cmcm", "property": "orbital make-up of the electronic states", "method": {"name": "r²SCAN, with Löwdin's projections of the states", "program": "our DFT code", "known_error": "In our tests on 61 crystals, our DFT code and VASP agreed within 0.05 eV on a centre and 1 point on a share nine times in ten, but another choice of orbitals often changes a share by 10 to 60% of itself, and typically moves a centre by 0.1 eV, or by 0.3 for an early metal's d and 0.7 for a metal's p."}, "notes": ["Our DFT code projects the states on free atoms' orbitals, made orthogonal by Löwdin's method, and our own script averages over energy, so counts and shares are approximate.", "A shell's centre is the mean energy of the middle 80% of its filled states, over all its element's atoms, and its marks are the means around their 10% and 90% points. Its count includes its share of the bonds, so a formally empty shell has one too.", "Energies are from the Fermi level, and states are counted down to −12 eV, or −17 for Hf 5d. A shell may have gaps between its marks, so its centre is a mean and needn't be a level. Weight in a distant band can pull a mark far out, and the centre too.", "Densities of states are of both spins, and are converged to about 5%, except beside narrow peaks and in dips. Those at the Fermi level are averaged over about 0.1 eV, so beside a steep edge they take in its tail.", "The rest of the states lies in shells that aren't named, such as most elements' outer s, or in no orbital, as between the atoms. Most metals' empty p shells aren't projected on, so their neighbours' counts and shares take in part of that weight.", "These states are calculated without spin–orbit coupling, which would split Hf 5d."], "structure": {"cell": {"a": 3.646, "b": 13.113, "c": 4.196}, "sites": [["Hf", "4c", 0, 0.1017, 0.25], ["Pd", "4c", 0, 0.4285, 0.25], ["Pd", "4c", 0, 0.7559, 0.25]], "relaxed_in": "r²SCAN", "starting_structure": "a calculated one from the Alexandria database"}, "values": {"filled_shells": {"Hf 5d": {"electrons_per_atom": 2.8, "centre_eV": -3.02, "lower_mark_eV": -5.3, "upper_mark_eV": -0.5}, "Pd 4d": {"electrons_per_atom": 9.2, "centre_eV": -3.64, "lower_mark_eV": -5.2, "upper_mark_eV": -2.0}}, "states_at_the_fermi_level_per_eV_per_atom": 0.42, "mean_states_per_eV_per_atom_in_ranges_from_the_fermi_level": {"−1.5 to 0 eV": 0.47, "−0.3 to 0 eV": 0.33, "0 to 0.3 eV": 0.48, "0 to 1.5 eV": 0.55}, "shares_at_the_fermi_level_percent": {"Hf 5d": 59, "Pd 4d": 18, "the rest": 23}, "states_at_the_fermi_level_per_eV_per_atom_of_its_element": {"Hf 5d": 0.73, "Pd 4d": 0.11}}, "ground_state": {"method": "r²SCAN", "program": "our DFT code", "energy_above_hull_meV_per_atom": 14, "magnetic_order": "none"}, "notes_on_the_results": {"notes": ["Within 1.5 eV of the Fermi level the density of states, per eV and atom and averaged over about 0.1 eV, is highest (0.87) at the upper end of that range. Within 1.5 eV of the Fermi level it is lowest (0.32) at −0.15 eV."]}, "run_times": {"this_property": ["Our DFT code, r²SCAN single point with density of states (6 atoms, 900 k-points, 5,776-point k-mesh for the density of states): 32 s on 16 vCPUs (AMD EPYC)."]}}